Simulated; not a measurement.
{"formula": "MgSbS2Cl", "space_group": "C2/m", "property": "refractive index and optical absorption", "method": {"name": "r²SCAN+rVV10 by independent particles, moved to HSE06's gap, without excitons, local fields, phonons or spin–orbit coupling", "program": "dft", "known_error": "In our tests on 54 crystals with direct gaps over 1.2 eV, it missed the refractive index measured below the gap by 3% on average, while Abbe numbers were about a quarter too high, and absorption near the edge was often only half the measured."}, "notes": ["Local fields would lower the index and the absorption most for light polarised perpendicular to its layers. In our tests on four layered semiconductors, that index less the one within the layers was 0.2 to 0.6 too high, so a large birefringence may be half the real one, and a small one many times too small or of the wrong sign. If p, d or f levels of Sb form a band edge, spin–orbit coupling mixes them, which can brighten a weak or forbidden transition, though not one that parity forbids, and can shrink the spread between polarisations.", "The onsets share the error of HSE06's gap. In our tests on 150 semiconductors to which it gave 1 to 4 eV, HSE06 missed the measured gap by 0.3 eV on average, and was up to about 1 eV too narrow in ionic ones.", "Coordinates of k are in the reciprocal axes of the conventional cell.", "The remaining notes are on the crystal's structure and ground state.", "The gap in r²SCAN+rVV10 is typically 20 to 30% too narrow, by our tests."], "caution": "Some of these results are doubtful; see the notes after them.", "structure": {"cell": {"a": 12.424, "b": 3.771, "c": 9.511, "beta": 89.71}, "sites": [["Mg", "2a", 0, 0, 0], ["Mg", "2c", 0, 0, 0.5], ["Sb", "4i", 0.2878, 0, 0.1959], ["S", "4i", 0.0756, 0, 0.7536], ["S", "4i", 0.3607, 0, 0.952], ["Cl", "4i", 0.3746, 0, 0.565]], "relaxed_in": "r²SCAN+rVV10", "starting_structure": "a calculated one, made by putting other elements into a structure from the Materials Project or the Crystallography Open Database and relaxing it with the learned potential PET-OMat"}, "values": {"refractive_index_at_long_wavelengths": 2.55, "electronic_permittivity": 6.51, "refractive_index_at_589_nm": 2.74, "refractive_index_at_589_nm_by_polarisation": {"at 35° from c": 2.45, "at 35° from a": 2.86, "along b": 2.9}, "birefringence_at_long_wavelengths": 0.341, "birefringence_at_589_nm": 0.458, "abbe_number": 10, "onset_of_direct_absorption_at_1_per_μm_eV": 3.0, "onset_above_band_gap_eV": 0.25, "onset_of_direct_absorption_at_10_per_μm_eV": 3.47, "direct_absorption_at_589_nm_per_μm": 0, "efficiency_of_an_ideal_solar_cell_0.5_μm_thick_by_direct_absorption_percent": 4.3}, "ground_state": {"method": "r²SCAN+rVV10", "program": "dft", "energy_above_hull_meV_per_atom": 7, "magnetic_order": "none"}, "notes_on_the_results": {"notes": ["Every transition is moved up by 0.48 eV, which makes the least direct gap 2.85 eV, as in HSE06. The band gap in HSE06 is 2.75 eV, and without phonons nothing is absorbed between the two.", "The transition across r²SCAN+rVV10's least direct gap, at the zone-boundary point k = (0, 0, 0.5), is forbidden or nearly so: its Kane energy 2|p|²/m is under 0.01 eV. The first transition at that point whose mean Kane energy is 1 eV or more lies 0.47 eV higher.", "Some polarisation reaches 1 per μm at 2.98 eV, and at 3.34 eV all of them do, a spread of 0.36 eV. The first polarisation lies at 30° from a and the last along b, 90° apart.", "Up to 10 eV, the mean ε₂, smoothed by 0.1 eV, has peaks of 14 at 5.0 eV and 5.6 at 9.1 eV.", "Sunlight (AM1.5G) offers 3.5 mA/cm² above the band gap of 2.75 eV, of which a film 500 nm thick on a mirror, with no reflection at its front, absorbs 1.9 by direct transitions. With only the radiative loss of a perfect absorber with that gap, a film's efficiency would be 4.3%.", "Spin–orbit coupling, which is left out, narrows the least direct gap by 0.06 eV, and may move the onsets by as much.", "The remaining notes are on the crystal's structure and ground state.", "The crystal lies 7 meV per atom above another structure of this formula, one built by analogy with a form of CdSbS₂Cl, in space group Pnma."]}, "run_times": {"this_property": ["HSE06 single point with band energies (10 atoms, 48 k-points, bands at 2 k-points): 15 s on 16 vCPUs (AMD EPYC).", "r²SCAN+rVV10 single point with independent-particle optics (10 atoms, 96 k-points, 48-point k-mesh for the optics, 87 bands, k·p interpolation between the k-points): 83 s on 4 vCPUs (Intel Xeon).", "r²SCAN+rVV10 single point with independent-particle optics (10 atoms, 96 k-points, 1 k-point for the optics, 18 empty bands): 38 s on 4 vCPUs (Intel Xeon).", "Together these used 12 vCPU-minutes."]}}